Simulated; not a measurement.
{"formula": "YIrB4", "space_group": "Pbam", "property": "electric field gradients and quadrupole couplings", "method": {"name": "r²SCAN", "program": "dft", "known_error": "These runs use's own PAW data, which differ from the ground state's."}, "notes": ["The gradients are for atoms at rest. Vzz is the tensor's principal value of largest size. A coupling is the size of eQVzz/h, for the isotope's tabulated quadrupole moment Q (Stone, IAEA, INDC(NDS)-0833, 2021). A site's number counts its element's sites in the structure's order.", "Spin–orbit coupling is left out, which can move the gradients at and beside Ir. In our tests it moved some heavy elements' by next to nothing, and Bi's in Bi₂Se₃ by over half."], "caution": "Some of these results are doubtful; see the notes after them.", "structure": {"cell": {"a": 5.964, "b": 11.581, "c": 3.563}, "sites": [["Y", "4g", 0.1316, 0.1487, 0], ["Ir", "4g", 0.1447, 0.4032, 0], ["B", "4h", 0.0243, 0.6916, 0.5], ["B", "4h", 0.1121, 0.5463, 0.5], ["B", "4h", 0.137, 0.9694, 0.5], ["B", "4h", 0.2094, 0.8126, 0.5]], "relaxed_in": "r²SCAN", "starting_structure": "a calculated one from the Alexandria database"}, "values": {"sites": {"Y": {"Vzz_1e21_V_per_m2": 1.29, "asymmetry": 0.51}, "Ir": {"Vzz_1e21_V_per_m2": 1.45, "asymmetry": 0.53, "Vzz_axis": "at 53° to its shortest bond (to B)", "isotope": "191Ir", "quadrupole_coupling_size_MHz": 28.7, "highest_NQR_line_MHz": 15.0}, "B1": {"Vzz_1e21_V_per_m2": 0.76, "asymmetry": 0.71, "isotope": "11B", "quadrupole_coupling_size_MHz": 0.75, "highest_NQR_line_MHz": 0.405}, "B2": {"Vzz_1e21_V_per_m2": 1.45, "asymmetry": 0.54, "isotope": "11B", "quadrupole_coupling_size_MHz": 1.42, "highest_NQR_line_MHz": 0.746}, "B3": {"Vzz_1e21_V_per_m2": 0.81, "asymmetry": 0.88, "isotope": "11B", "quadrupole_coupling_size_MHz": 0.797, "highest_NQR_line_MHz": 0.447}, "B4": {"Vzz_1e21_V_per_m2": -0.69, "asymmetry": 0.66, "isotope": "11B", "quadrupole_coupling_size_MHz": 0.678, "highest_NQR_line_MHz": 0.363}}}, "ground_state": {"method": "r²SCAN", "program": "dft", "energy_above_hull_meV_per_atom": 53, "magnetic_order": "none"}, "notes_on_the_results": {"notes": ["At Ir, a coarser mesh of k-points changes the gradient by 6%.", "By Löwdin's projections in the DFT code, Ir's d orbitals hold 7.70 electrons, and dxy + dx²−y² − (dxz + dyz)/2 − dz² is −0.16, with z along the axis of Vzz. These counts move charge from anions to cations, so they compare only between sites with like neighbours, and to about 0.03 electron. A positive imbalance makes Vzz more positive, but uneven p orbitals, which aren't counted, often outweigh it.", "The gradient at Ir is less sure than the known error says.", "At Y, B1, B2, B3 and B4, a coarser mesh of k-points may change the gradient by up to a quarter, or by 0.04 × 10²¹ V/m² where it is small.", "Where the asymmetry is near 1, Vzz's sign and axis say little.", "The remaining notes are on the crystal's structure and ground state.", "The crystal lies 53 meV per atom above another structure of this formula, one built by analogy with a form of YNiB₄, in space group I4/mmm."]}, "run_times": {"this_property": ["r²SCAN single point with electric field gradients (24 atoms, 728 k-points): 68 s on 4 vCPUs (Intel Xeon).", "r²SCAN single point with electric field gradients on a coarser k-mesh as a check (24 atoms, 360 k-points): 44 s on 4 vCPUs (Intel Xeon).", "r²SCAN single point (24 atoms, 360 k-points): 12 s on 16 vCPUs (AMD EPYC).", "Together these used 11 vCPU-minutes."]}}